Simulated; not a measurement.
{"material": "amorphous Hf₂La₂O₇ on Si", "family": "amorphous insulators on silicon, germanium and other cubic channels", "design": {"channel": "Si", "host": "Hf", "guest": "La", "share": 0.5, "nitrogen": 0}, "what": "one cell of amorphous Hf₂La₂O₇", "formula": "Hf18La18O63", "method": "Quenched from the melt with the learned potential PET-MAD, which also gave the vibrations, and relaxed with its cell in r²SCAN (our DFT code). The gap with vibrations is from one snapshot, so its difference from the gap at rest is noisy. A gap is at Γ. It passes over one filled level for every 20 anions, and up to as many empty ones that are spread over fewer than ten atoms. The optical permittivity is from r²SCAN in VASP.", "check_against_measurements": {"summary": "This method failed its check, against internal photoemission from one group on 12 channels and photoemission from seven groups on silicon. Between channels, a change in the insulator's conduction edge over the channel's valence edge was 0.68 eV off (root mean square), where 0.5 was allowed and predicting no change gives 0.70. A change of insulator was 0.69 eV off for electrons, against 0.64, and 0.87 for holes, against 0.92. Without silica, both were about twice as far off as predicting no change. Against internal photoemission, the conduction edges of insulators other than silica lay 0.5 eV too low on silicon, on average, and 0.5 eV too high on germanium. Barriers for holes were 0.7 eV too high on average, and Al₂O₃'s and HfO₂'s on silicon 0.9 to 2.3 eV too high. Nine of the alloy channels weren't compared, SiGe among them. The channel's gap, which the barrier for electrons subtracts, is unchecked, as are the density, the permittivity and the bonds.", "properties": {}}, "caveats": ["By our own rule, a cell is partly crystallised if its cations' strongest Bragg peak is over half a perfect crystal's. Glassy ones have 0.15 to 0.4 of it, and some lie between.", "The hybrid's gaps of these glasses can miss those of real films by about 2 eV either way. Silica's is 9.9 eV against a measured 8.9 (Afanas'ev and Stesmans, 2000)."], "quench_ps": 13.8, "partly_crystallised": true, "density_g_cm3": 7.406, "optical_permittivity_zz": 4.053, "gap_ev": {"r2scan": 4.274, "hse06": 5.352, "dielectric_dependent_pbe0": 6.068, "dielectric_dependent_pbe0_with_vibrations": 5.652}, "cations": {"Hf": {"anions_around": 5.889, "median_bond_angstrom": 2.08}, "La": {"anions_around": 7.222, "median_bond_angstrom": 2.493}}, "largest_force_left_ev_angstrom": 0.038, "structure_from_learned_potential": {"lattice_angstrom": [[11.485, 0.0, 0.0], [0.0, 11.485, 0.0], [0.0, 0.0, 11.485]], "sites_fractional": [["O", 0.1312, 0.0699, 0.9553], ["Hf", 0.7515, 0.5244, 0.1637], ["Hf", 0.7255, 0.6929, 0.603], ["Hf", 0.7766, 0.7774, 0.1811], ["O", 0.219, 0.2762, 0.4712], ["O", 0.5193, 0.2303, 0.9605], ["O", 0.3438, 0.8293, 0.7368], ["Hf", 0.5681, 0.253, 0.2636], ["Hf", 0.718, 0.6117, 0.8806], ["La", 0.1805, 0.8449, 0.4693], ["O", 0.8712, 0.16, 0.0456], ["O", 0.0933, 0.8671, 0.6714], ["Hf", 0.0947, 0.0852, 0.1287], ["La", 0.5701, 0.4392, 0.5757], ["O", 0.0351, 0.3752, 0.8134], ["O", 0.0922, 0.6656, 0.1207], ["O", 0.777, 0.9211, 0.2861], ["O", 0.3464, 0.6987, 0.5157], ["La", 0.2389, 0.321, 0.2598], ["O", 0.6219, 0.4044, 0.1752], ["La", 0.5034, 0.6829, 0.36], ["Hf", 0.0856, 0.7985, 0.0124], ["O", 0.8643, 0.8109, 0.6003], ["O", 0.2496, 0.8346, 0.9682], ["O", 0.4183, 0.9584, 0.1079], ["La", 0.7075, 0.1613, 0.6853], ["O", 0.8674, 0.6528, 0.2535], ["La", 0.9448, 0.5294, 0.4131], ["O", 0.758, 0.2118, 0.2669], ["Hf", 0.879, 0.4146, 0.6996], ["O", 0.4912, 0.1012, 0.3325], ["O", 0.1336, 0.6291, 0.3807], ["La", 0.2244, 0.9877, 0.7886], ["O", 0.66, 0.6004, 0.4715], ["O", 0.0315, 0.3527, 0.3259], ["O", 0.2679, 0.8151, 0.2769], ["O", 0.543, 0.8623, 0.9503], ["Hf", 0.2641, 0.557, 0.4942], ["O", 0.7235, 0.779, 0.7963], ["O", 0.8192, 0.0701, 0.5411], ["O", 0.9568, 0.8246, 0.897], ["O", 0.3559, 0.4655, 0.6129], ["La", 0.6469, 0.9747, 0.4375], ["O", 0.871, 0.4172, 0.0749], ["O", 0.8226, 0.4321, 0.2928], ["O", 0.6406, 0.586, 0.7181], ["Hf", 0.8003, 0.0615, 0.1768], ["O", 0.8657, 0.5439, 0.8327], ["O", 0.0362, 0.981, 0.4672], ["Hf", 0.9474, 0.9683, 0.6176], ["O", 0.1277, 0.6423, 0.8825], ["O", 0.3964, 0.6659, 0.1554], ["La", 0.1778, 0.3502, 0.6706], ["O", 0.0361, 0.9201, 0.1239], ["O", 0.3282, 0.387, 0.8702], ["O", 0.5327, 0.3096, 0.4222], ["O", 0.2337, 0.4844, 0.1254], ["O", 0.6336, 0.1132, 0.1215], ["O", 0.3096, 0.9938, 0.4497], ["Hf", 0.9168, 0.2993, 0.2075], ["O", 0.7802, 0.919, 0.0618], ["O", 0.643, 0.6722, 0.2073], ["O", 0.7471, 0.3491, 0.6081], ["O", 0.4127, 0.0568, 0.86], ["O", 0.815, 0.2851, 0.8161], ["La", 0.438, 0.4671, 0.0514], ["La", 0.7095, 0.289, 0.988], ["La", 0.3085, 0.6343, 0.7711], ["La", 0.528, 0.8927, 0.7353], ["O", 0.8713, 0.0182, 0.7796], ["Hf", 0.4063, 0.7881, 0.0288], ["La", 0.3974, 0.169, 0.5192], ["O", 0.4197, 0.2997, 0.1835], ["Hf", 0.2313, 0.6391, 0.2281], ["O", 0.3342, 0.5243, 0.3359], ["Hf", 0.5301, 0.0404, 0.9935], ["O", 0.9921, 0.366, 0.5752], ["Hf", 0.4115, 0.2412, 0.8228], ["O", 0.7883, 0.6734, 0.0325], ["O", 0.5218, 0.274, 0.6984], ["Hf", 0.3701, 0.9733, 0.2809], ["O", 0.509, 0.8708, 0.3257], ["O", 0.5509, 0.0496, 0.6032], ["O", 0.6623, 0.0354, 0.8677], ["O", 0.6425, 0.489, 0.9731], ["O", 0.0482, 0.122, 0.6698], ["O", 0.9628, 0.123, 0.2512], ["La", 0.0221, 0.1846, 0.4626], ["O", 0.1445, 0.5769, 0.6278], ["O", 0.6099, 0.8153, 0.5591], ["O", 0.2895, 0.1788, 0.7087], ["La", 0.9875, 0.1784, 0.8638], ["La", 0.9989, 0.6918, 0.7287], ["Hf", 0.7955, 0.9073, 0.8891], ["O", 0.0763, 0.2718, 0.1065], ["O", 0.4293, 0.6456, 0.9259], ["O", 0.2335, 0.0957, 0.2273], ["O", 0.8702, 0.5732, 0.6042], ["La", 0.0681, 0.4813, 0.996]]}, "structure_after_r2scan": {"lattice_angstrom": [[11.866, 0.313, -0.117], [0.313, 10.954, -0.139], [-0.117, -0.139, 11.605]], "sites_fractional": [["O", 0.099, 0.0119, 0.9646], ["Hf", 0.7499, 0.5119, 0.1569], ["Hf", 0.7427, 0.6944, 0.6219], ["Hf", 0.7809, 0.7774, 0.1639], ["O", 0.241, 0.3369, 0.4646], ["O", 0.4955, 0.2388, 0.9792], ["O", 0.3352, 0.8491, 0.7012], ["Hf", 0.5695, 0.2547, 0.2822], ["Hf", 0.6297, 0.6487, 0.8801], ["La", 0.2103, 0.8511, 0.495], ["O", 0.8423, 0.194, 0.0598], ["O", 0.101, 0.8578, 0.6786], ["Hf", 0.0932, 0.0576, 0.1372], ["La", 0.5781, 0.4481, 0.6066], ["O", 0.0117, 0.4107, 0.7908], ["O", 0.1246, 0.6625, 0.1018], ["O", 0.7698, 0.917, 0.277], ["O", 0.3573, 0.6781, 0.5233], ["La", 0.244, 0.3057, 0.2591], ["O", 0.6281, 0.3898, 0.1779], ["La", 0.5135, 0.6659, 0.3711], ["Hf", 0.1008, 0.8041, 0.9949], ["O", 0.8797, 0.8069, 0.6211], ["O", 0.2666, 0.8345, 0.9557], ["O", 0.4346, 0.952, 0.1145], ["La", 0.707, 0.1437, 0.703], ["O", 0.8753, 0.6408, 0.2229], ["La", 0.9604, 0.5318, 0.394], ["O", 0.7291, 0.1624, 0.3281], ["Hf", 0.8614, 0.4125, 0.6856], ["O", 0.4856, 0.1054, 0.3386], ["O", 0.1468, 0.6215, 0.3815], ["La", 0.227, 0.9974, 0.7949], ["O", 0.6632, 0.5903, 0.4969], ["O", 0.0532, 0.378, 0.2856], ["O", 0.2764, 0.816, 0.2967], ["O", 0.538, 0.8482, 0.9343], ["Hf", 0.2782, 0.5236, 0.4885], ["O", 0.7102, 0.7876, 0.7812], ["O", 0.8157, 0.0544, 0.5571], ["O", 0.9576, 0.7971, 0.8982], ["O", 0.3766, 0.4494, 0.625], ["La", 0.6481, 0.9787, 0.4304], ["O", 0.8808, 0.437, 0.0583], ["O", 0.8323, 0.4051, 0.2808], ["O", 0.5363, 0.6543, 0.7244], ["Hf", 0.7882, 0.0729, 0.1802], ["O", 0.7376, 0.5451, 0.7487], ["O", 0.034, 0.0089, 0.4912], ["Hf", 0.9614, 0.9689, 0.6366], ["O", 0.1526, 0.6471, 0.8721], ["O", 0.3954, 0.6674, 0.1542], ["La", 0.1472, 0.3295, 0.653], ["O", 0.06, 0.8885, 0.1469], ["O", 0.3055, 0.394, 0.887], ["O", 0.5333, 0.3284, 0.4352], ["O", 0.2502, 0.4695, 0.1333], ["O", 0.6299, 0.1195, 0.1245], ["O", 0.3135, 0.0111, 0.4503], ["Hf", 0.9437, 0.313, 0.1686], ["O", 0.8194, 0.9339, 0.0646], ["O", 0.6552, 0.6691, 0.2047], ["O", 0.7531, 0.3164, 0.5924], ["O", 0.4099, 0.0654, 0.8651], ["O", 0.8142, 0.2886, 0.8134], ["La", 0.4414, 0.4585, 0.0736], ["La", 0.6858, 0.2942, 0.9672], ["La", 0.3373, 0.632, 0.75], ["La", 0.5215, 0.8901, 0.7147], ["O", 0.8706, 0.0148, 0.7947], ["Hf", 0.411, 0.7865, 0.0284], ["La", 0.4027, 0.1896, 0.5195], ["O", 0.4248, 0.2987, 0.1998], ["Hf", 0.2395, 0.6432, 0.2345], ["O", 0.3523, 0.5273, 0.3316], ["Hf", 0.5274, 0.043, 0.9956], ["O", 0.9754, 0.3471, 0.5528], ["Hf", 0.4071, 0.2555, 0.8276], ["O", 0.7462, 0.7291, 0.9943], ["O", 0.5507, 0.2982, 0.7606], ["Hf", 0.3744, 0.9694, 0.2887], ["O", 0.5084, 0.8619, 0.3375], ["O", 0.5497, 0.0677, 0.6017], ["O", 0.6627, 0.0367, 0.8881], ["O", 0.6538, 0.5049, 0.9898], ["O", 0.0608, 0.1203, 0.7179], ["O", 0.9561, 0.1293, 0.238], ["La", 0.9049, 0.1862, 0.4435], ["O", 0.1604, 0.5567, 0.6175], ["O", 0.6343, 0.8236, 0.5567], ["O", 0.3013, 0.1888, 0.7015], ["La", 0.9742, 0.1843, 0.8853], ["La", 0.0199, 0.6716, 0.7217], ["Hf", 0.8013, 0.8876, 0.8961], ["O", 0.0799, 0.2492, 0.0709], ["O", 0.4584, 0.6304, 0.9324], ["O", 0.2366, 0.0827, 0.2167], ["O", 0.8858, 0.5698, 0.5908], ["La", 0.1238, 0.4797, 0.98]]}, "run_times": ["r²SCAN and HSE06 on the channel's crystal in our DFT code (8 atoms): 26 s on 16 vCPUs (Intel Xeon).", "melt, quench and vibrations of the glass with PET-MAD, 6 runs (99 atoms): 818 to 2,254 s each on 4 vCPUs (AMD EPYC, Intel Xeon).", "r²SCAN relaxation of the glass in our DFT code, 6 runs (99 atoms): 129 to 934 s each on 16 vCPUs (AMD EPYC, Intel Xeon).", "levels of the glass in our DFT code, once with HSE06 and twice with dielectric-dependent PBE0, 6 runs (99 atoms): 466 to 1,230 s each on 16 vCPUs (AMD EPYC, Intel Xeon).", "melt and quench of the insulator on the channel with PET-MAD, 10 runs (214 atoms): 467 to 1,202 s each on 16 vCPUs (AMD EPYC, Intel Xeon).", "r²SCAN relaxation of the stack in our DFT code, 10 runs (214 atoms): 199 to 460 s each on 16 vCPUs (AMD EPYC, Intel Xeon)."]}